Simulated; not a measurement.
{"formula": "Ti6Al2N", "space_group": "P-3m1", "property": "surface energy and work function", "of": {"face": "(0 0 0 1)", "termination": "Ti3Al, with N at 1.19 Å beneath it as cut"}, "method": {"name": "r²SCAN on a slab", "program": "dft", "known_error": "In our r²SCAN tests on four faces of Fe and Ni, work functions were 0.25 to 1.0 eV too low, and Fe's mean surface energy matched measurement; other magnets' are untested."}, "notes": ["The slab was started in the crystal's magnetic order, and no other was tried at the face.", "The surface stress is rough: in our test on one face of a metal, it went from 0.8 to 1.9 N/m with the mesh and the thickness.", "The cut breaks 20.7 Ti–Al (2.87 Å) and 20.7 Ti–Ti (2.85 Å) bonds per nm², for the two new faces together.", "The slab is bare and stoichiometric. A learned potential (PET-OMat) chose its cut and starting positions, from which r²SCAN relaxed it. A reconstruction may have been missed, and no other thickness was tried."], "caution": "The crystal's structure or ground state is in some doubt; see the notes after the results.", "structure": {"cell": {"a": 5.778, "c": 4.708}, "sites": [["Ti", "6i", 0.1681, 0.8319, 0.256], ["Al", "2d", "1/3", "2/3", 0.7552], ["N", "1a", 0, 0, 0]], "relaxed_in": "r²SCAN", "starting_structure": "a guess, made by putting other elements into another crystal's structure, and relaxing or resizing it with learned potentials", "slab": {"atoms": 36, "thickness_A": 18.8, "surface_cell": {"a": 5.78, "b": 5.78, "gamma": 120.0}}}, "values": {"surface_energy_J_per_m2": 2.04, "work_function_eV": 4.27, "tensile_surface_stress_averaged_over_directions_N_per_m": 1.4, "outer_atoms_move_out_from_slab_middle_A": {"Al": 0.09, "Ti": -0.04}}, "ground_state": {"method": "r²SCAN", "program": "dft", "energy_above_hull_meV_per_atom": 8, "magnetic_order": "antiferromagnetic", "kind_of_order_is_decided_in_this_method": false}, "notes_on_the_results": {"notes": ["The remaining notes are on the crystal's structure and ground state.", "The magnetic order is undecided, since the lowest states are too close to rank with confidence. Only some starts reach its moments, and DFT often gives such a metal moments that the real one lacks, so this one's may not be real."]}, "run_times": {"this_property": ["The learned potential PET-OMat, first guess at the structure, which DFT may not use (18 atoms): 8 s on 4 vCPUs (Intel Xeon).", "The learned potential PET-OMat, screening and relaxations of candidate slabs, 5 runs: from 31 s (at most 96 atoms, 1 face) to 74 s (at most 96 atoms, 10 faces) on 16 vCPUs, summing to 3.8 min.", "r²SCAN relaxation in a fixed cell, 3 runs (spin-polarised, cell with vacuum): from 3.1 min (36 atoms, 49 k-points, 5 steps) to 18 min (54 atoms, 21 k-points, 6 steps) on 16 vCPUs, summing to 35 min.", "r²SCAN relaxation in a fixed cell, 2 runs (54 atoms, 21 k-points, spin-polarised, cell with vacuum): 66 min (7 steps) and 71 min (6 steps) on 32 vCPUs (AMD EPYC).", "r²SCAN single point, 7 runs (spin-polarised): from 27 s (18 atoms, 700 k-points) to 18 min (54 atoms, 40 k-points, cell with vacuum) on 16 vCPUs, summing to 48 min.", "r²SCAN single point (54 atoms, 40 k-points, spin-polarised, cell with vacuum): 50 min on 32 vCPUs (AMD EPYC).", "r²SCAN relaxation in a fixed cell, with its SCF unconverged, 2 runs (54 atoms, 21 k-points, spin-polarised, cell with vacuum): 19 min each on 16 vCPUs (AMD EPYC).", "r²SCAN single point, with its SCF unconverged (54 atoms, 40 k-points, spin-polarised, cell with vacuum): 71 min on 16 vCPUs (AMD EPYC).", "Together these used 152 vCPU-hours.", "These runs were for 5 cuts of its faces together."]}}